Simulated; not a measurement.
{"formula": "ZrO2", "space_group": "P4/nbm", "property": "band gap", "method": {"name": "HSE06, without phonons or spin–orbit coupling, but for the values that name the coupling", "program": "dft", "known_error": "In our tests on crystals other than halides to which it gave 4 to 6 eV, HSE06 missed 14 measured band gaps by 0.4 eV on average, nearly always too narrow, and 28 edges of absorption by as much, either way."}, "notes": ["HSE06's band edges were sought on its k-mesh, at points where the ground state's bands lie at or near their edges, and where its own levels pointed to a narrower gap. So a place that symmetry doesn't fix is usually taken from those bands, and is only rough.", "Coordinates of k are in the reciprocal axes of the conventional cell.", "The remaining notes are on the crystal's structure and ground state.", "A real form can lie above another if it is made at high pressure or temperature. DFT can also misrank two forms, as r²SCAN puts rutile above anatase, and hcp Co above bcc."], "values": {"band_gap_eV": 5.69, "gap_type": "indirect", "valence_top_at": "near k = (0.49, 0.05, 0.06)", "conduction_bottom_at": "Γ", "least_direct_gap_eV": 5.78, "least_direct_gap_at": "Γ", "band_gap_with_spin_orbit_eV": 5.69}, "measured": ["Measured on ZrO2 (P21/c): band gap 5.5 eV.", "Measured on ZrO2 (phase not stated): band gap 5.8 eV (gate oxide).", "Measured on ZrO2 (monoclinic, P21/c): smallest direct gap 5.3 eV (electron energy loss spectroscopy)."], "structure": {"origin_choice": 2, "cell": {"a": 5.132, "c": 5.094}, "sites": [["Zr", "2a", 0.25, 0.25, 0], ["Zr", "2d", 0.75, 0.25, 0.5], ["O", "8m", 0.0314, 0.9686, 0.2443]], "relaxed_in": "r²SCAN", "starting_structure": "a calculated one from the Alexandria database"}, "ground_state": {"method": "r²SCAN", "program": "dft", "energy_above_hull_meV_per_atom": 36, "band_gap_eV": 4.59, "magnetic_order": "none"}, "notes_on_the_results": {"notes": ["Spin–orbit coupling doesn't change the gap in r²SCAN on this structure, and so is taken not to change HSE06's.", "The remaining notes are on the crystal's structure and ground state.", "The crystal lies 36 meV per atom above another structure of this formula, a measured one (COD 2300296) in space group P2_1/c."]}, "run_times": {"this_property": ["HSE06 single point with band energies (12 atoms, 36 k-points, bands at 8 k-points): 8 s on 16 vCPUs (Intel Xeon).", "r²SCAN+SOC single point with band energies (12 atoms, 5×5×5 k-mesh, with a search for the band edges over many further k-points): 8 s on 16 vCPUs (Intel Xeon).", "Together these used 4.3 vCPU-minutes.", "Of these, the runs added for a study of the band edges with spin–orbit coupling (methods run: r²SCAN+SOC) used 2.1 vCPU-minutes.", "A calculation may also rest on runs that weren't added for it."]}}